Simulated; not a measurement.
{"formula": "BaCu2Se2", "space_group": "I4/mmm", "property": "dielectric response", "method": {"name": "r²SCAN perturbation theory, at 0 K", "program": "dft", "known_error": "In our tests against measurements, in r²SCAN, electronic permittivities over 5, in transition metals' compounds, were typically 16% too high (12 crystals), and static ones from 20 to 40 were 16% off (20, mostly measured at room temperature)."}, "notes": ["In our tests on crystals that have gaps under 1.5 eV and no Pb or Bi, the electronic permittivity was up to 40% off.", "Our six compounds of Cu had electronic permittivities 15 to 38% too high.", "The indices and the reflectance, at normal incidence, hold well below the gap and above the vibrations, and the polarisability is by Clausius and Mossotti's relation. A single permittivity is a mean over directions, and the single index and the reflectance follow from the mean electronic permittivity. The principal indices are listed lowest first, and the birefringence is their spread.", "Tensors have x along a and y in the plane of a and b, and a Born tensor is that of the atom at its site's listed position, with a row for each direction of the field.", "The listed frequencies are harmonic, at Γ and transverse, with each degenerate set given once. Stability away from Γ wasn't calculated.", "The remaining notes are on the crystal's structure and ground state.", "A real form can lie above another if it is made at high pressure or temperature. DFT can also misrank two forms, as r²SCAN puts rutile above anatase, and hcp Co above bcc.", "r²SCAN puts Cu's and Ag's filled d levels too high, so such a compound's gap is typically 0.6 to 1.1 eV too narrow, and can close."], "caution": "Some of these results are doubtful; see the notes after them.", "values": {"static_permittivity": 23.1, "electronic_permittivity": 9.35, "ionic_permittivity": 13.7, "refractive_index": 3.06, "principal_refractive_indices": [3.015, 3.078, 3.078], "birefringence": 0.063, "reflectance_below_the_gap": 0.257, "electronic_polarisability_Å3_per_formula_unit": 18.9, "static_permittivity_tensor": [[22.6, 0, 0], [0, 22.6, 0], [0, 0, 24.0]], "electronic_permittivity_tensor": [[9.48, 0, 0], [0, 9.48, 0], [0, 0, 9.09]], "born_charges_e": [{"site": "Ba", "mean": 3.5, "tensor": [[3.26, 0, 0], [0, 3.26, 0], [0, 0, 3.99]]}, {"site": "Cu", "mean": 0.93, "tensor": [[1.1, 0, 0], [0, 1.1, 0], [0, 0, 0.58]]}, {"site": "Se", "mean": -2.68, "tensor": [[-2.73, 0, 0], [0, -2.73, 0], [0, 0, -2.58]]}], "infrared_active_frequencies_cm-1": [71, 86, 113, 137], "permittivity_that_each_adds": [2.32, 4.26, 6.4, 0.71], "other_optical_frequencies_cm-1": [46, 98, 156, 182], "highest_polar_longitudinal_frequency_cm-1": 166}, "structure": {"cell": {"a": 4.038, "c": 13.185}, "sites": [["Ba", "2a", 0, 0, 0], ["Cu", "4d", 0, 0.5, 0.25], ["Se", "4e", 0, 0, 0.3621]], "relaxed_in": "r²SCAN", "starting_structure": "a measured one from the Crystallography Open Database"}, "ground_state": {"method": "r²SCAN", "program": "dft", "energy_above_hull_meV_per_atom": 28, "magnetic_order": "none"}, "notes_on_the_results": {"notes": ["The k-mesh may be coarse for the vibrations. It wasn't refined further, since a small error in their forces would change the static permittivity by under 4%.", "The least direct gap is only 0.69 eV in r²SCAN, whose gaps are usually too narrow, so the electronic permittivity and the figures that grow with it may be too large. In our tests r²SCAN's ε∞ was 7% above measurement in GaAs, but 29% in Cu₂O, whose band edge has d states.", "Of the 13.7 that the ions add to the mean permittivity, 6.40 comes from the vibration at 113 cm⁻¹ (kinetic energy 58% Se and 36% Cu), 4.26 from that at 86 cm⁻¹ (66% Ba and 26% Se) and 2.32 from that at 71 cm⁻¹ (62% Ba and 34% Cu). The polar vibrations' mean frequency, weighted by what each adds and taken over inverse squares, is 93 cm⁻¹.", "The lowest optical vibration's kinetic energy is 69% Cu and 31% Se, and the highest one's 100% Se.", "The structure's symmetry forbids piezoelectricity.", "The remaining notes are on the crystal's structure and ground state.", "Another structure of this formula, a measured one (COD 1521194) in space group Pnma, lies 27 meV per atom below the crystal."]}, "run_times": {"this_property": ["r²SCAN DFPT Γ-point phonons, permittivity and Born charges with their ground state (5 atoms, 400 k-points, 2,025-point k-mesh for the density and further k-points of its own for the field's response): 2.7 min on 4 vCPUs (Intel Xeon Platinum 8488C)."]}}